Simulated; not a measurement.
{"formula": "Fe2As3S", "space_group": "Pm", "property": "band gap", "method": {"name": "HSE06, without phonons or spin–orbit coupling", "program": "dft", "known_error": "In our tests HSE06 left no gap in two magnets that are measured to have one of about 1 eV or more."}, "notes": ["The calculation keeps the crystal's symmetry, so it could miss a gap that needs orbitals or charges to order, or atoms to pair.", "The remaining notes are on the crystal's structure and ground state.", "r²SCAN can give a metal moments that are too large, or that the real one lacks, and can choose the wrong order."], "structure": {"cell": {"a": 5.038, "b": 3.057, "c": 5.84, "beta": 91.27}, "sites": [["Fe", "1a", 0, 0, 0], ["Fe", "1b", 0.4765, 0.5, 0.4826], ["As", "1a", 0.1668, 0, 0.6281], ["As", "1a", 0.7989, 0, 0.3564], ["As", "1b", 0.6709, 0.5, 0.8546], ["S", "1b", 0.2989, 0.5, 0.1247]], "relaxed_in": "r²SCAN", "starting_structure": "a calculated one from the Open Quantum Materials Database"}, "values": {"band_gap_eV": 0.0}, "ground_state": {"method": "r²SCAN", "program": "dft", "energy_above_hull_meV_per_atom": 26, "band_gap_eV": 0.0, "magnetic_order": "ferrimagnetic"}, "notes_on_the_results": {"notes": ["Neither spin has a gap at the Fermi level in HSE06."]}, "run_times": {"this_property": ["HSE06 single point with band energies, 2 runs (6 atoms, 180 k-points, bands at 11 k-points, spin-polarised): 54 to 71 s each on 16 vCPUs (AMD EPYC).", "PBEsol+U single point, 6 runs (6 atoms, 45 k-points, spin-polarised): 7 to 30 s each on 4 vCPUs (AMD EPYC), summing to 84 s.", "PBEsol+U search for the lowest filling of the orbitals (6 atoms, 45 k-points, spin-polarised, light settings): 39 s on 4 vCPUs (AMD EPYC).", "Together these used 42 vCPU-minutes."]}}